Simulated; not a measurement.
{"formula": "Mg2SbN3", "space_group": "Cmc2_1", "property": "point defect", "of": {"defect": "O on N's site", "site": ["N", "8b", 0.1606, 0.1745, 0.3893]}, "method": {"name": "HSE06 supercell at one k-point, with the atoms held where r²SCAN left them after a search in PBEsol, and corrected for its size", "program": "VASP 6.6.1, with our DFT code for the band gap and the permittivities, and pydefect 0.10.1 for the correction", "known_error": "Twenty donors' levels were 0.13 eV from measured ones on average, but the eight deeper than 0.1 eV were 0.3 off and the worst 1.2."}, "notes": ["Charges from +1 to −1 were calculated, in a supercell of 72 atoms whose images lie 10.3 Å apart. There, at one mean-value k-point, away from Γ, VASP relaxed twelve defect structures with PBEsol, and then, with r²SCAN, the best at each charge that the defect held. A relaxation stops, often at its first step in the second functional, once it is predicted to gain under 4 meV more in the first or 8 meV in the second, and that gain is counted. One that runs out of steps may have up to 50 meV left. The size correction (after Kumagai and Oba) uses a static permittivity of 8.1 to 10.4 by axis. Of two sites it is on the one that is lowest at a charge of +1, by 0.79 eV in PBEsol. Its other charges were started only there, and on another site its levels may differ.", "VASP then ran HSE06 on four of the defect's structures and on the perfect cell, with the atoms held. Those are the states that were stable in r²SCAN or might become so, and the hybrid hasn't tested any other charge. The valence-band top is the perfect cell's highest level, moved by r²SCAN's step from its k-point to the true top, and the gap of 2.7 eV is HSE06's by our DFT code. These values leave out spin–orbit coupling, which hardly changes the ground state's gap.", "Only the nearest neighbours are listed, so longer bonds may be left out.", "The remaining notes are on the crystal's structure and ground state.", "The gap in r²SCAN is typically 20 to 30% too narrow, by our tests."], "caution": "Some of these results are doubtful; see the notes after them.", "structure": {"cell": {"a": 10.257, "b": 5.897, "c": 5.357}, "sites": [["Mg", "8b", 0.1703, 0.1622, 0], ["Sb", "4a", 0, 0.3244, 0.4942], ["N", "4a", 0, 0.347, 0.8752], ["N", "8b", 0.1606, 0.1745, 0.3893]], "relaxed_in": "r²SCAN", "starting_structure": "a calculated one from the Materials Project"}, "values": {"host_band_gap_eV": 2.7, "stable_charges": [1, 0], "further_charges_may_be_stable": true, "transition_levels": [{"charges": "+1/0", "above_valence_band_eV": null, "below_conduction_band_eV": null}]}, "ground_state": {"method": "r²SCAN", "program": "our DFT code", "energy_above_hull_meV_per_atom": 0, "magnetic_order": "none"}, "notes_on_the_results": {"notes": ["As the Fermi level rises through the gap, the defect's charge goes from +1 to 0. (+1/0) isn't settled: at a charge of 0, the study in r²SCAN, with self-interaction taken out, traps its electron, and the hybrid binds it less than that study does, and by under 0.6 eV if at all, on a structure from that study. It isn't known whether the defect can turn negative.", "Counting from the valence-band top, the study from r²SCAN's energies, in the same gap, has (+1/0) at 2.27 eV. That study's energy at a charge of 0 isn't plain r²SCAN's, whose self-interaction tends to spread a carrier. The trapped electron's energy is taken from its orbital, as calculated in the same structure without that carrier. Not all of that study's levels are settled.", "At a charge of +1, it has 1 Sb at 2.01 Å and 3 Mg at 2.12 Å, where N had 1 Sb at 1.95 Å and 3 Mg at 2.08 Å.", "With self-interaction taken out, the study in r²SCAN traps an electron 0.43 eV from the conduction-band bottom, at a charge of 0. Methods can differ by half an eV or more on such a carrier, even on one structure.", "These further numbers aren't settled. A state at a charge of 0 isn't counted, since a carrier is bound less than in r²SCAN with its self-interaction taken out. If it is counted, then by HSE06's own states, at +1, 0 and −1, (+1/0) lies 0.07 eV inside the conduction band.", "No starting structure put a second electron into the first one's distortion, so a state with two may lie lower than any here, which would deepen its level or add one.", "HSE06 often makes so wide a gap too narrow, by a few tenths of an eV or, in the widest, by over 2 eV, so levels may lie further from one edge or both than is given, and one just inside the true gap may be missed.", "The remaining notes are on the crystal's structure and ground state.", "An estimate puts this formula's other structure higher. It rests on a stored DFT result in our DFT code's r²SCAN+rVV10, shifted by a fit to the scale of our DFT code's r²SCAN. Only the shift depends on a structure that a learned potential relaxed."]}, "run_times": {"this_property": ["Our DFT code, r²SCAN single point (12 atoms, 72 k-points): 8 s on 4 vCPUs (AMD EPYC).", "Our DFT code, HSE06 single point with band energies (12 atoms, 64 k-points, bands at 2 k-points): 38 s on 16 vCPUs (AMD EPYC).", "Our DFT code, r²SCAN single point with band energies (12 atoms, 150 k-points, bands at 4 k-points): 11 s on 4 vCPUs (AMD EPYC).", "Our DFT code, r²SCAN DFPT Γ-point phonons, permittivity and Born charges with their ground state (12 atoms, 96 k-points, further k-points of its own for the field's response): 3.0 min on 4 vCPUs (Intel Xeon Platinum 8488C).", "pydefect, finite-size charge corrections, 16 runs: 2 to 3 s each on 4 vCPUs (AMD EPYC), summing to 34 s.", "Its runs, timed or not, include those on the perfect crystal, and the semilocal search for the defect's structures."]}}